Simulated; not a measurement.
{"formula": "Na2ZrI6", "space_group": "R-3", "property": "electric field gradients and quadrupole couplings", "method": {"name": "r²SCAN+rVV10", "program": "dft", "known_error": "In our tests on 74 crystals, 83 quadrupole couplings of various elements lay typically 10% from the measured ones, and within 25% four times in five, though small ones can be far off."}, "notes": ["The gradients are for atoms at rest. Vzz is the tensor's principal value of largest size. A coupling is the size of eQVzz/h, for the isotope's tabulated quadrupole moment Q (Stone, IAEA, INDC(NDS)-0833, 2021).", "Spin–orbit coupling is left out, which can move the gradients at and beside I. In our tests it moved some heavy elements' by next to nothing, and Bi's in Bi₂Se₃ by over half.", "The remaining notes are on the crystal's structure and ground state.", "The gap of a halide in r²SCAN+rVV10 is typically 25 to 35% too narrow, by our tests.", "With spin–orbit coupling a gap in r²SCAN+rVV10 is usually too narrow, so it needn't be nearer the real one than the gap without."], "caution": "The crystal's structure or ground state is in some doubt; see the notes after the results.", "structure": {"cell": {"a": 7.599, "c": 20.29}, "sites": [["Na", "6c", 0, 0, 0.3282], ["Zr", "3a", 0, 0, 0], ["I", "18f", 0.011, 0.3107, 0.0842]], "relaxed_in": "r²SCAN+rVV10", "starting_structure": "a calculated one, made by putting other elements into a structure from the Materials Project or the Crystallography Open Database and relaxing it with the learned potential PET-OMat"}, "values": {"sites": {"Na": {"Vzz_1e21_V_per_m2": 0.042, "asymmetry": 0.0, "isotope": "23Na", "quadrupole_coupling_size_MHz": 0.105, "highest_NQR_line_MHz": 0.052}, "Zr": {"Vzz_1e21_V_per_m2": -0.77, "asymmetry": 0.0, "isotope": "91Zr", "quadrupole_coupling_size_MHz": 3.28, "highest_NQR_line_MHz": 0.984}, "I": {"Vzz_1e21_V_per_m2": 20.3, "asymmetry": 0.03, "Vzz_axis": "towards a neighbouring Zr", "isotope": "127I", "quadrupole_coupling_size_MHz": 338, "highest_NQR_line_MHz": 101}}}, "ground_state": {"method": "r²SCAN+rVV10", "program": "dft", "energy_above_hull_meV_per_atom": 0, "magnetic_order": "none"}, "notes_on_the_results": {"notes": ["Among the atoms of I, Vzz lies along 3 different directions.", "By Löwdin's projections, I's p orbital along the axis of Vzz holds 1.69 electrons, and the two across it 1.85 each on average. These counts move charge from anions to cations, so they compare only between sites with like neighbours, and to about 0.03 electron. In our tests an imbalance of under 0.2 electron followed the gradient poorly.", "The remaining notes are on the crystal's structure and ground state.", "Learned potentials relaxed some other structures of this formula and put them higher, and DFT didn't calculate them, so one may still be lower."]}, "run_times": {"this_property": ["r²SCAN+rVV10 single point with electric field gradients (9 atoms, 5×5×5 k-mesh): 32 s on 4 vCPUs (Intel Xeon).", "r²SCAN+rVV10 single point (9 atoms, 5×5×5 k-mesh): 45 s on 4 vCPUs (Intel Xeon).", "Together these used 5.1 vCPU-minutes."]}}